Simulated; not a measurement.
{"formula": "MgIr2Ga2", "space_group": "P4/mbm", "property": "plasma frequency and Fermi velocity", "method": {"name": "r²SCAN", "program": "The DFT code and BoltzTraP2 26.3.1", "known_error": "In our tests on 28 metals, its plasma frequencies missed the measured ones by 13% in the median and were mostly too high, most of all in the magnets Fe and FeSn, at 1.7 and 2.6 times the measured."}, "notes": ["BoltzTraP2 interpolated the bands from 150 irreducible k-points. The sums over the Fermi surface are at 300 K, without spin–orbit coupling. The plasma frequency is Drude's, unscreened. All electrons are taken to have one mean free path λ, which isn't calculated. Correlations that make electrons heavier are left out."], "structure": {"cell": {"a": 7.205, "c": 2.943}, "sites": [["Mg", "2a", 0, 0, 0], ["Ir", "4g", 0.1483, 0.6483, 0], ["Ga", "4h", 0.3505, 0.8505, 0.5]], "relaxed_in": "r²SCAN", "starting_structure": "a calculated one from the Alexandria database"}, "values": {"plasma_frequency_eV": 4.98, "rms_fermi_velocity_1e5_m_per_s": 8.02, "resistivity_times_mean_free_path_1e-16_ohm_m2": 16.5, "lowest_plasma_frequency_eV": 4.96, "highest_plasma_frequency_eV": 5.04, "resistivity_times_mean_free_path_along_best_axis_1e-16_ohm_m2": 14.1, "resistivity_times_mean_free_path_along_worst_axis_1e-16_ohm_m2": 18.0}, "ground_state": {"method": "r²SCAN", "program": "dft", "energy_above_hull_meV_per_atom": 33, "magnetic_order": "none"}, "notes_on_the_results": {"notes": ["The plasma frequency is 4.96 eV in the ab plane and 5.04 along c, with a root mean square of 4.98. On their own k-mesh, these sums have 0.23 states per eV and atom at the Fermi level.", "The resistivity times λ is 18.0 × 10⁻¹⁶ Ω m² in the ab plane and 14.1 along c, with a harmonic mean of 16.5.", "The remaining notes are on the crystal's structure and ground state.", "Another structure of this formula, one from OQMD in space group P4/mbm too but with its atoms arranged differently, lies 17 meV per atom below the crystal."]}, "run_times": {"this_property": ["r²SCAN single point with band energies (10 atoms, 288 k-points, bands at 66 k-points): 19 s on 4 vCPUs (AMD EPYC).", "r²SCAN single point with band energies, 2 runs (10 atoms, 288 k-points): 9 s (bands at 150 k-points) and 14 s (bands at 320 k-points) on 16 vCPUs (AMD EPYC).", "BoltzTraP2, band interpolation and Boltzmann transport, 2 runs (10 atoms, 6 bands): 7 s (66 irreducible k-points) and 10 s (150 irreducible k-points) on 4 vCPUs (AMD EPYC).", "Together these used 8.5 vCPU-minutes."]}}